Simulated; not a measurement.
{"formula": "Y4IrAg", "space_group": "F-43m", "property": "relaxed structure and formation energy", "method": {"name": "r²SCAN", "program": "dft", "known_error": "On alloys and other crystals with few anions or none in our tests, it missed measured formation enthalpies by 0.05 eV per atom and volumes by 1.5% on average. Its competing phases and elements may have used any of our builds. Put on one zero, their energies agreed within 0.13 meV per atom in nine of ten, but about one magnetic run in fifty ended in another state."}, "notes": ["A learned potential took the relaxation's first steps, and DFT finished it. No distortion of lower symmetry was looked for, except any that an order of spins or orbitals brings, so the crystal may be unstable against one.", "The values with spin–orbit coupling rest on a further run, with no atom moved. All the others leave it out.", "The hull is built from a list of measured and predicted phases of these elements, in the same method. Most of those were relaxed by a learned potential and then loosely by DFT, which in a few left the potential's cell as it was.", "In our tests the cohesive energies of 22 transition metals missed by 0.4 eV per atom on average, and a compound carries its elements' errors in proportion.", "The states at the Fermi level are averaged over about 0.1 eV.", "A label such as Y1 counts that element's sites, in the structure's order.", "The formation energy is relative to hcp Y (ferromagnetic in r²SCAN, unlike the real metal; the moments lower that metal by about 40 meV per Y atom), fcc Ir and fcc Ag.", "Our list of phases has no other structure of this formula, so none was compared."], "structure": {"cell": {"a": 13.518}, "sites": [["Y", "16e", 0.1013, 0.1013, 0.1013], ["Y", "24f", 0.3126, 0, 0], ["Y", "24g", 0.5607, 0.25, 0.25], ["Ir", "16e", 0.892, 0.892, 0.892], ["Ag", "16e", 0.3306, 0.3306, 0.3306]], "relaxed_in": "r²SCAN", "before_relaxation": {"source": "a calculated one from the Alexandria database", "space_group": "F-43m", "cell": {"a": 13.553}, "sites": [["Y", "16e", 0.1022, 0.1022, 0.1022], ["Y", "24f", 0.3127, 0, 0], ["Y", "24g", 0.5607, 0.25, 0.25], ["Ir", "16e", 0.8925, 0.8925, 0.8925], ["Ag", "16e", 0.3316, 0.3316, 0.3316]]}}, "values": {"formation_energy_eV_per_atom": -0.497, "energy_above_hull_meV_per_atom": 12, "cohesive_energy_eV_per_atom": 4.91, "band_gap_eV": 0.0, "states_at_fermi_level_per_eV_per_atom": 0.96, "unenhanced_sommerfeld_coefficient_mJ_per_K2_per_mol_of_atoms": 2.26, "density_g_per_cm3": 7.05, "volume_Å3_per_atom": 25.73, "magnetic_order": "none", "formation_energy_with_spin_orbit_eV_per_atom": -0.49, "band_gap_with_spin_orbit_eV": 0.0, "states_at_fermi_level_with_spin_orbit_per_eV_per_atom": 0.93, "dimensions_of_bonding": 3, "is_polar": false, "nearest_neighbours_Å": {"Y–Ir": 2.79, "Ag–Ag": 3.08, "Y–Ag": 3.25}, "neighbours": {"Y1": "3 Ir at 2.83 Å, 3 Ag at 3.36 Å and 6 Y (3 at 3.45 and 3 at 3.59 Å)", "Y2": "2 Ag at 3.25 Å, 10 Y (2 at 3.45 and 8 at 3.58 Å) and 2 Ir at 3.45 Å", "Y3": "2 Ir at 2.79 Å (154° apart), 2 Ag at 3.47 Å and 10 Y (4 at 3.58, 2 at 3.59 and 4 at 3.62 Å)", "Ir": "9 Y (3 at 2.79, 3 at 2.83 and 3 at 3.45 Å)", "Ag": "3 Ag at 3.08 Å and 9 Y (3 at 3.25, 3 at 3.36 and 3 at 3.47 Å) [icosahedron]"}, "lowest_mixture_of_other_formulas": [{"formula": "Y5Ir2", "space_group": "C2/c", "share_of_atoms": 0.583, "formation_energy_eV_per_atom": -0.685, "structure_is_from": "the Materials Project"}, {"formula": "Y2Ag", "space_group": "Pnma", "share_of_atoms": 0.25, "formation_energy_eV_per_atom": -0.221, "structure_is_by_analogy": true}, {"formula": "YAg", "space_group": "Pm-3m", "share_of_atoms": 0.167, "formation_energy_eV_per_atom": -0.323, "structure_is_from": "the Materials Project"}], "energy_above_that_mixture_meV_per_atom": 12}, "notes_on_the_results": {"notes": ["The relaxed crystal is itself among the listed phases, one from Alexandria.", "No lower state came from starting with parallel or opposed spins."]}, "run_times": {"relaxation_and_ground_state": ["The learned potential PET-MAD, first guess at the structure, which DFT may not use (24 atoms): 11 s on 4 vCPUs (Intel Xeon).", "r²SCAN single point, 9 runs (24 atoms): from 14 s (4×4×4 k-mesh, light settings) to 2.1 min (4×4×4 k-mesh, spin-polarised, light settings) on 4 vCPUs, summing to 10 min.", "r²SCAN single point, 11 runs: from 11 s to 1.9 min (both of those: 24 atoms, 4×4×4 k-mesh, spin-polarised, light settings) on 16 vCPUs, summing to 6.5 min.", "r²SCAN single point, 2 runs (spin-polarised, light settings): 4 s (24 atoms, 4×4×4 k-mesh) and 5 s (48 atoms, 32 k-points) on one H100 GPU.", "r²SCAN relaxation (24 atoms, 4×4×4 k-mesh, 5 steps): 41 s on 4 vCPUs (AMD EPYC 9R45).", "r²SCAN single point with band energies (24 atoms, 4×4×4 k-mesh, bands at 32 k-points): 89 s on 4 vCPUs (Intel Xeon 6975P-C).", "r²SCAN single point with density of states (24 atoms, 3×3×3 k-mesh, 6×6×6 k-mesh for the density of states): 44 s on 4 vCPUs (Intel Xeon 6975P-C).", "r²SCAN+SOC single point with density of states (24 atoms, 3×3×3 k-mesh, 6×6×6 k-mesh for the density of states): 5.0 min on 4 vCPUs (Intel Xeon Platinum 8175M).", "Together these used 2.9 vCPU-hours and 9 s of an H100."]}}